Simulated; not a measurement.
{"material": "amorphous SiO₂/largely crystalline HfO₂ with an oxide layer of 75% Ce and 25% Al", "family": "dipole layers between amorphous silica and largely crystalline hafnia", "design": {"dopant": "Al", "codopant": "Ce", "share": 75}, "added_cations_1e14_per_cm2": {"Al": 1.81, "Ce": 5.44}, "method": "Learned potentials made this structure. NEP89 quenched the two films, and PET-MAD relaxed them, and then, with every mass set to 25 u, melted the middle of the stack at 5000 K, held it at 3200 K for 4.5 ps, cooled it to 1400 K in 9 ps and then to 100 K, and relaxed it. r²SCAN at 500 eV (PAW, Γ point, dipole correction) then relaxed it for up to 12 steps, towards 0.12 eV/Å. Atoms tagged 0 stayed where the potentials put them, and those tagged 2 moved as one body. The undoped stacks' and crystalline oxides' values were calculated beforehand in the DFT code, with the same PAW files. A threshold shift is the vacuum step of a blank, which is the same stack with a layer of HfO₂, less this stack's.", "check_against_measurements": "This method missed its check: for six elements, differences between mean shifts were 0.32 V off, where 0.25 was allowed and predicting no change gives 0.44. That supports a large change's direction, and not its size. The other quantities are unchecked. Measured with Al alone, in other stacks: +40 mV for each 10¹⁴/cm² (Suarez-Segovia et al., IEEE Electron Device Letters), and +0.12 V for 0.56 nm of its oxide (Zheng et al., IEEE Transactions on Electron Devices, 2022). No measured shift was compared for Ce.", "limits": "There is no silicon channel, gate metal or fixed charge, and the layer was put at the interface by hand. The potentials have no explicit long-range electrostatics. PET-MAD's energies favour large dipoles more than r²SCAN's do, so it probably exaggerates differences between layers. The slab's free faces can set its gap. The melt's height is fixed by an assumed volume for each oxide, which the added thickness mostly repeats.", "note": "This is one small glass. Its step scatters from glass to glass by 0.6 to 1.2 V, depending on the layer, so only the mean of many is a prediction. A state's shares are as the DFT code divides it among the atoms, and another division would give other shares.", "zero_of_the_shifts": "The blank only adds HfO₂ to HfO₂, which should shift nothing, yet its vacuum step lies 0.26 ± 0.05 V from that of the stack with no layer, for an unknown cause. So the zero of these shifts is unsure by about that much, and those from the blank were mostly more negative than the measured ones.", "threshold_shift_of_all_cells_V": {"mean": -0.369, "standard_error": 0.062, "cells": 121, "mean_from_the_stack_with_no_layer": -0.102}, "r2SCAN": {"vacuum_step_hafnia_less_silica_eV": -1.72, "slab_gap_eV": 1.721, "highest_filled_state_shares": {"O": 0.95, "Si": 0.0, "Hf": 0.05, "Al": 0.0, "Ce": 0.0}, "lowest_empty_state_shares": {"O": 0.03, "Si": 0.0, "Hf": 0.0, "Al": 0.0, "Ce": 0.97}, "threshold_shift_V": -0.186, "largest_force_left_eV_per_angstrom": 0.058, "dopants": {"Al": {"effective_coordination_number": 4.38, "oxygen_bond_angstrom": 1.798, "share_of_its_oxygens_on_Si": 0.38, "share_of_its_oxygens_on_Hf": 0.75}, "Ce": {"effective_coordination_number": 4.56, "oxygen_bond_angstrom": 2.19, "share_of_its_oxygens_on_Si": 0.77, "share_of_its_oxygens_on_Hf": 0.18}}, "Si_O_Si_bridges": 34, "oxygens_on_one_Si": 28, "O_O_bonds": 0}, "structure_from_the_learned_potentials": {"cell_angstrom": [10.5, 10.5, 29.0], "elements": "O O O O O Si O Si O O O O Si O Si O Si O Si O O O O Si O Si Si Si O Si O O O Si O Si Si O Si Si O O Si O O Si O Si O O O O O O O Si Si O O O O Si O O O O O O Si O O Si O Hf O O O O Hf Hf O O Hf O O Hf O O Hf O Hf O O O O O Hf O Hf O O O O O O O Hf O O O Hf Hf Hf O O Hf O Hf Hf O O O Hf Hf Hf O O O O O O Hf Hf Hf O O Hf O O O O O O Hf O Al Al O Ce O O O Ce O Ce O O O O O Ce O O O Ce O Ce", "tags": "00010111010101100110000000010110111000000010110111001100010111111011110112222121121122112121222212112222122121122112121222111122211211121111121211111111111111111111111", "positions_angstrom": [[1.98, 3.914, 7.77], [7.871, 2.614, 7.887], [5.545, 5.747, 6.391], [10.355, 4.676, 14.91], [4.013, 0.08, 5.811], [0.164, 4.357, 13.342], [3.418, 4.749, 10.368], [2.995, 2.967, 16.479], [9.98, 6.447, 5.01], [9.339, 4.685, 12.449], [4.756, 4.007, 8.159], [4.614, 0.856, 10.037], [0.583, 4.335, 8.499], [5.877, 8.386, 10.534], [1.533, 9.2, 10.204], [0.914, 9.46, 8.749], [7.845, 2.907, 6.272], [4.354, 2.337, 15.953], [3.902, 10.337, 8.998], [8.814, 4.104, 5.751], [8.344, 1.584, 5.437], [6.611, 7.559, 8.068], [1.002, 4.284, 5.356], [5.262, 9.753, 6.427], [1.362, 9.98, 6.235], [8.335, 0.04, 5.959], [10.143, 5.045, 5.85], [0.13, 1.782, 17.132], [5.351, 8.254, 5.804], [9.689, 8.829, 14.796], [1.31, 5.356, 12.738], [2.798, 0.661, 8.063], [3.488, 1.968, 12.199], [5.473, 8.675, 12.077], [1.194, 10.491, 11.137], [9.176, 7.733, 5.648], [5.084, 4.227, 6.59], [10.095, 8.07, 6.945], [2.203, 3.553, 6.181], [0.196, 9.522, 7.3], [6.27, 3.27, 6.022], [4.989, 9.603, 8.014], [4.65, 0.971, 11.672], [9.394, 0.018, 7.214], [8.737, 1.773, 10.469], [4.887, 4.532, 9.701], [2.123, 1.965, 5.876], [4.67, 6.541, 14.101], [3.186, 3.06, 18.128], [5.566, 3.532, 10.796], [6.756, 10.362, 6.298], [8.835, 9.25, 5.03], [5.743, 5.891, 9.78], [8.852, 6.103, 16.58], [10.26, 2.956, 8.672], [2.582, 0.539, 6.464], [6.294, 7.138, 6.521], [3.125, 9.194, 9.865], [7.734, 7.048, 5.84], [4.55, 4.952, 13.747], [8.274, 4.196, 10.005], [10.15, 6.108, 15.645], [1.016, 6.4, 16.558], [0.878, 7.896, 10.878], [8.585, 1.841, 13.155], [10.331, 5.324, 7.452], [6.089, 1.411, 12.334], [0.708, 5.084, 9.897], [8.756, 2.846, 9.231], [4.456, 9.939, 12.224], [3.7, 4.014, 5.773], [6.618, 7.233, 9.651], [1.854, 2.294, 20.303], [1.745, 7.341, 22.463], [5.243, 0.658, 23.99], [10.495, 0.972, 22.164], [5.242, 3.465, 23.928], [8.147, 4.774, 19.717], [8.746, 2.091, 22.458], [5.744, 1.03, 17.08], [4.764, 7.369, 12.721], [1.743, 0.658, 23.986], [2.34, 1.198, 18.707], [3.286, 6.182, 17.923], [5.247, 8.718, 23.937], [5.246, 7.342, 22.467], [5.143, 7.467, 20.28], [8.668, 2.421, 20.315], [3.496, 10.007, 23.562], [9.101, 10.147, 19.754], [10.497, 10.009, 23.56], [7.782, 8.323, 18.039], [3.495, 0.973, 22.17], [8.746, 5.906, 23.988], [5.24, 5.905, 23.99], [6.999, 8.75, 21.985], [9.223, 9.843, 17.421], [10.495, 6.225, 22.168], [6.343, 8.137, 16.494], [4.916, 8.246, 17.972], [1.744, 5.905, 23.984], [3.495, 6.225, 22.168], [1.741, 3.465, 23.923], [6.994, 6.226, 22.175], [2.65, 4.337, 15.788], [3.488, 3.495, 21.973], [10.492, 4.754, 23.553], [4.036, 0.333, 18.164], [10.495, 8.745, 21.982], [7.202, 4.156, 14.04], [10.119, 3.838, 19.87], [3.491, 4.755, 23.554], [5.244, 2.091, 22.461], [6.784, 1.83, 15.468], [6.44, 6.145, 17.708], [6.996, 10.008, 23.566], [5.059, 2.413, 20.366], [1.744, 2.09, 22.454], [6.782, 3.299, 19.76], [1.748, 8.716, 23.932], [8.744, 3.467, 23.927], [10.49, 3.496, 21.97], [1.378, 6.531, 18.743], [7.351, 9.268, 19.888], [0.411, 9.324, 20.044], [7.26, 0.147, 18.036], [6.993, 3.499, 21.975], [6.995, 0.976, 22.177], [8.747, 8.717, 23.94], [1.738, 4.892, 19.933], [6.805, 9.042, 12.925], [6.993, 4.756, 23.559], [3.484, 3.875, 19.983], [4.135, 9.192, 19.719], [0.039, 8.252, 18.448], [8.75, 0.659, 23.987], [8.362, 6.409, 18.563], [2.257, 10.122, 19.946], [9.593, 9.822, 13.53], [5.618, 10.193, 20.262], [9.393, 1.18, 16.372], [3.504, 8.749, 21.98], [0.479, 0.489, 18.203], [8.746, 7.344, 22.468], [8.136, 7.089, 10.218], [5.009, 6.475, 18.737], [2.706, 6.02, 16.192], [10.181, 5.592, 18.842], [3.077, 4.04, 12.296], [5.143, 4.889, 19.626], [0.809, 2.886, 13.058], [10.478, 3.053, 18.08], [7.198, 0.27, 14.07], [3.427, 7.013, 15.018], [7.426, 3.289, 11.873], [5.978, 6.726, 15.093], [9.966, 7.252, 14.465], [8.496, 7.53, 20.333], [6.432, 2.91, 17.829], [5.709, 9.9, 15.775], [9.954, 6.326, 10.997], [1.699, 1.881, 16.532], [8.196, 9.026, 15.603], [1.727, 7.655, 20.336], [10.281, 1.062, 12.182], [0.104, 9.287, 16.021], [6.338, 4.076, 15.703]]}, "structure_after_r2SCAN": {"cell_angstrom": [10.5, 10.5, 29.0], "elements": "O O O O O Si O Si O O O O Si O Si O Si O Si O O O O Si O Si Si Si O Si O O O Si O Si Si O Si Si O O Si O O Si O Si O O O O O O O Si Si O O O O Si O O O O O O Si O O Si O Hf O O O O Hf Hf O O Hf O O Hf O O Hf O Hf O O O O O Hf O Hf O O O O O O O Hf O O O Hf Hf Hf O O Hf O Hf Hf O O O Hf Hf Hf O O O O O O Hf Hf Hf O O Hf O O O O O O Hf O Al Al O Ce O O O Ce O Ce O O O O O Ce O O O Ce O Ce", "tags": "00010111010101100110000000010110111000000010110111001100010111111011110112222121121122112121222212112222122121122112121222111122211211121111121211111111111111111111111", "positions_angstrom": [[1.98, 3.914, 7.77], [7.871, 2.614, 7.887], [5.545, 5.747, 6.391], [10.108, 4.532, 14.838], [4.013, 0.08, 5.811], [0.019, 4.264, 13.285], [3.362, 4.882, 10.273], [2.623, 2.911, 16.322], [9.98, 6.447, 5.01], [9.215, 4.622, 12.384], [4.756, 4.007, 8.159], [4.59, 0.844, 10.011], [0.583, 4.335, 8.499], [5.778, 8.372, 10.508], [1.517, 9.187, 10.204], [0.914, 9.46, 8.749], [7.845, 2.907, 6.272], [3.969, 2.245, 15.8], [3.884, 10.315, 8.98], [8.814, 4.104, 5.751], [8.344, 1.584, 5.437], [6.611, 7.559, 8.068], [1.002, 4.284, 5.356], [5.262, 9.753, 6.427], [1.362, 9.98, 6.235], [8.335, 0.04, 5.959], [10.143, 5.045, 5.85], [-0.265, 1.717, 16.924], [5.351, 8.254, 5.804], [9.389, 8.698, 14.668], [1.155, 5.312, 12.758], [2.798, 0.661, 8.063], [3.384, 1.951, 12.138], [5.296, 8.628, 12.033], [1.158, 10.471, 11.147], [9.176, 7.733, 5.648], [5.084, 4.227, 6.59], [10.095, 8.07, 6.945], [2.203, 3.553, 6.181], [0.196, 9.522, 7.3], [6.27, 3.27, 6.022], [4.989, 9.603, 8.014], [4.548, 0.947, 11.637], [9.394, 0.018, 7.214], [8.709, 1.751, 10.44], [4.845, 4.569, 9.678], [2.123, 1.965, 5.876], [4.393, 6.501, 13.987], [2.796, 2.998, 17.967], [5.397, 3.541, 10.817], [6.756, 10.362, 6.298], [8.835, 9.25, 5.03], [5.78, 5.866, 9.795], [8.512, 5.968, 16.434], [10.26, 2.956, 8.672], [2.582, 0.539, 6.464], [6.294, 7.138, 6.521], [3.106, 9.175, 9.854], [7.734, 7.048, 5.84], [4.305, 4.903, 13.653], [8.223, 4.179, 9.977], [9.825, 5.98, 15.527], [0.681, 6.324, 16.422], [0.858, 7.874, 10.86], [8.48, 1.773, 13.116], [10.331, 5.324, 7.452], [5.992, 1.375, 12.281], [0.685, 5.034, 9.931], [8.752, 2.841, 9.218], [4.319, 9.925, 12.193], [3.7, 4.014, 5.773], [6.589, 7.248, 9.649], [1.418, 2.249, 20.127], [1.336, 7.279, 22.3], [4.833, 0.596, 23.827], [10.085, 0.91, 22.001], [4.832, 3.403, 23.765], [7.773, 4.692, 19.55], [8.336, 2.029, 22.294], [5.345, 0.952, 16.939], [4.507, 7.329, 12.606], [1.333, 0.596, 23.822], [1.934, 1.144, 18.545], [2.937, 6.152, 17.791], [4.837, 8.656, 23.773], [4.837, 7.28, 22.304], [4.736, 7.41, 20.123], [8.276, 2.346, 20.154], [3.086, 9.945, 23.399], [8.714, 10.066, 19.578], [10.087, 9.947, 23.397], [7.438, 8.247, 17.875], [3.085, 0.911, 22.007], [8.336, 5.844, 23.824], [4.831, 5.843, 23.827], [6.59, 8.688, 21.822], [8.882, 9.741, 17.269], [10.085, 6.163, 22.005], [5.999, 8.098, 16.356], [4.575, 8.213, 17.823], [1.334, 5.843, 23.82], [3.085, 6.163, 22.004], [1.332, 3.404, 23.76], [6.585, 6.164, 22.012], [2.388, 4.314, 15.651], [3.079, 3.433, 21.81], [10.083, 4.692, 23.389], [3.646, 0.281, 18.013], [10.085, 8.684, 21.819], [6.959, 4.121, 13.92], [9.752, 3.742, 19.698], [3.082, 4.693, 23.391], [4.834, 2.029, 22.298], [6.409, 1.83, 15.332], [6.078, 6.091, 17.564], [6.587, 9.946, 23.403], [4.66, 2.354, 20.198], [1.334, 2.028, 22.291], [6.402, 3.235, 19.609], [1.339, 8.654, 23.768], [8.334, 3.405, 23.763], [10.08, 3.434, 21.806], [1.01, 6.456, 18.603], [6.949, 9.199, 19.712], [0.017, 9.25, 19.896], [6.86, 0.06, 17.88], [6.584, 3.437, 21.812], [6.586, 0.914, 22.013], [8.337, 8.656, 23.776], [1.382, 4.842, 19.784], [6.592, 8.947, 12.945], [6.584, 4.694, 23.396], [3.12, 3.821, 19.821], [3.728, 9.14, 19.557], [-0.344, 8.176, 18.296], [8.34, 0.597, 23.824], [8.004, 6.328, 18.411], [1.85, 10.08, 19.782], [9.341, 9.676, 13.386], [5.21, 10.12, 20.116], [9.011, 1.074, 16.162], [3.094, 8.687, 21.817], [0.093, 0.437, 17.998], [8.337, 7.282, 22.305], [8.096, 7.148, 10.256], [4.648, 6.428, 18.586], [2.381, 5.993, 16.062], [9.819, 5.512, 18.705], [2.906, 4.019, 12.111], [4.774, 4.832, 19.465], [0.68, 2.816, 12.951], [10.043, 2.977, 17.881], [7.014, 0.235, 14.007], [3.142, 6.966, 14.892], [7.319, 3.282, 11.826], [5.697, 6.688, 14.96], [9.65, 7.115, 14.331], [8.093, 7.464, 20.172], [6.034, 2.848, 17.673], [5.415, 9.871, 15.61], [9.902, 6.311, 11.007], [1.299, 1.868, 16.328], [7.898, 8.918, 15.462], [1.332, 7.602, 20.184], [10.126, 0.947, 12.141], [-0.201, 9.177, 15.885], [5.957, 3.977, 15.541]]}, "run_times": ["melt and quench of 2 cells with the learned potential PET-MAD, 64 runs (167 atoms): 2,063 to 5,557 s each on 4 vCPUs (AMD EPYC, Intel Xeon).", "r²SCAN relaxation, 128 runs (167 atoms): 404 to 10,695 s each on 16 vCPUs (AMD EPYC, Intel Xeon).", "HSE06 single point, 3 runs (167 atoms): 471 to 1,102 s each on 16 vCPUs (AMD EPYC, Intel Xeon)."]}